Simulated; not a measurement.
{"formula": "Ca2Ag4Ga5", "space_group": "Immm", "property": "relaxed structure and formation energy", "method": {"name": "r²SCAN", "program": "dft", "known_error": "On alloys and other crystals with few anions or none in our tests, it missed measured formation enthalpies by 0.05 eV per atom and volumes by 1.5% on average. Its competing phases and elements may have used any of our builds. Put on one zero, their energies agreed within 0.13 meV per atom in nine of ten, but about one magnetic run in fifty ended in another state."}, "notes": ["The hull is built from a list of measured and predicted phases of these elements, in the same method. Most of those were relaxed by a learned potential and then loosely by DFT, which in a few left the potential's cell as it was.", "In our tests the cohesive energies of 22 transition metals missed by 0.4 eV per atom on average, and a compound carries its elements' errors in proportion.", "The states at the Fermi level are averaged over about 0.1 eV.", "A label such as Ga1 counts that element's sites, in the structure's order.", "The formation energy is relative to fcc Ca, fcc Ag and α-Ga.", "Our list of phases has no other structure of this formula, so none was compared."], "caution": "Some of these results are doubtful; see the notes after them.", "values": {"formation_energy_eV_per_atom": -0.248, "energy_above_hull_meV_per_atom": 106, "cohesive_energy_eV_per_atom": 2.96, "band_gap_eV": 0.0, "states_at_fermi_level_per_eV_per_atom": 0.33, "unenhanced_sommerfeld_coefficient_mJ_per_K2_per_mol_of_atoms": 0.78, "density_g_per_cm3": 6.48, "volume_Å3_per_atom": 20.04, "magnetic_order": "none", "dimensions_of_bonding": 3, "is_polar": false, "nearest_neighbours_Å": {"Ag–Ga": 2.65, "Ga–Ga": 2.65, "Ca–Ag": 3.09}, "neighbours": {"Ca": "6 Ag (4 at 3.09 and 2 at 3.11 Å) and 10 Ga (2 at 3.40, 4 at 3.42 and 4 at 3.55 Å)", "Ag": "5 Ga (2 at 2.65, 1 at 2.71 and 2 at 2.77 Å), 3 Ag (1 at 3.07 and 2 at 3.10 Å) and 3 Ca (2 at 3.09 and 1 at 3.11 Å)", "Ga1": "4 Ag at 2.71 Å, 4 Ga at 2.85 Å and 4 Ca at 3.40 Å [distorted icosahedron]", "Ga2": "3 Ga (1 at 2.65, 1 at 2.70 and 1 at 2.85 Å), 4 Ag (2 at 2.65 and 2 at 2.77 Å) and 4 Ca (2 at 3.42 and 2 at 3.55 Å)"}, "lowest_mixture_of_other_formulas": [{"formula": "Ca3Ag3Ga8", "space_group": "Immm", "share_of_atoms": 0.636, "formation_energy_eV_per_atom": -0.429, "structure_is_from": "OQMD"}, {"formula": "Ag", "share_of_atoms": 0.227}, {"formula": "CaGa2", "space_group": "P6_3/mmc", "share_of_atoms": 0.136, "formation_energy_eV_per_atom": -0.601, "structure_is_from": "the Materials Project"}], "energy_above_that_mixture_meV_per_atom": 106}, "structure": {"cell": {"a": 5.348, "b": 9.282, "c": 8.88}, "sites": [["Ca", "4i", 0, 0, 0.2368], ["Ag", "8l", 0, 0.3346, 0.2488], ["Ga", "2b", 0, 0.5, 0.5], ["Ga", "8n", 0.2525, 0.2714, 0]], "relaxed_in": "r²SCAN", "before_relaxation": {"source": "a calculated one from the Alexandria database", "space_group": "Immm", "cell": {"a": 5.551, "b": 8.826, "c": 9.065}, "sites": [["Ca", "4i", 0, 0, 0.2122], ["Ag", "8l", 0, 0.3325, 0.2581], ["Ga", "2b", 0, 0.5, 0.5], ["Ga", "8n", 0.2519, 0.3286, 0]]}}, "notes_on_the_results": {"notes": ["DFT reaches this structure both by itself and after a learned potential has taken the relaxation's first steps. No distortion of lower symmetry was looked for, except any that an order of spins or orbitals brings, so the crystal may be unstable against one.", "The crystal's relaxation moved far from the starting structure.", "No lower state came from starting with parallel spins."]}, "run_times": {"relaxation_and_ground_state": ["The learned potential PET-MAD, first guess at the structure, which DFT may not use (11 atoms): 10 s on 4 vCPUs (AMD EPYC).", "r²SCAN single point, 5 runs (11 atoms): from 15 s (160 k-points, light settings) to 34 s (160 k-points, spin-polarised, light settings) on 4 vCPUs (Intel Xeon), summing to 2.1 min.", "r²SCAN single point (11 atoms, 500 k-points): 15 s on 16 vCPUs (Intel Xeon).", "r²SCAN relaxation, 2 runs (11 atoms): 17 s (180 k-points, 5 steps) and 30 s (500 k-points, 4 steps) on 16 vCPUs (Intel Xeon).", "r²SCAN relaxation (11 atoms, 75 k-points, 10 steps): 38 s on 4 vCPUs (Intel Xeon).", "r²SCAN single point with band energies (11 atoms, 256 k-points, bands at 182 k-points): 16 s on 16 vCPUs (Intel Xeon).", "Together these used 32 vCPU-minutes."]}}